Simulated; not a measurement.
{"formula": "Sr2Nb2O7", "space_group": "Cmc2_1", "property": "orbital make-up of the electronic states", "method": {"name": "r²SCAN, with Löwdin's projections of the states", "program": "our DFT code", "known_error": "In our tests on 61 crystals, our DFT code and VASP agreed within 0.05 eV on a centre and 1 point on a share nine times in ten, but another choice of orbitals often changes a share by 10 to 60% of itself, and typically moves a centre by 0.1 eV, or by 0.3 for an early metal's d and 0.7 for a metal's p."}, "notes": ["Our DFT code projects the states on free atoms' orbitals, made orthogonal by Löwdin's method, and our own script averages over energy, so counts and shares are approximate.", "A shell's centre is the mean energy of the middle 80% of its filled states, over all its element's atoms, and its marks are the means around their 10% and 90% points. Its count includes its share of the bonds, so a formally empty shell has one too.", "What a shell has below the lowest energy that is counted, as in the 2s bands of N, O and F, is left out, so its count can be short.", "Energies are from the valence-band top, and states are counted down to −12 eV. A shell may have gaps between its marks, so its centre is a mean and needn't be a level. Weight in a distant band can pull a mark far out, and the centre too.", "The shares of the highest filled and the lowest empty state are means over any states that are degenerate with them. Those within 0.3 eV can differ, since a flatter band nearby can outweigh that state.", "The rest of the states lies in shells that aren't named, such as most elements' outer s, or in no orbital, as between the atoms. Most metals' empty p shells aren't projected on, so their neighbours' counts and shares take in part of that weight.", "The empty d shell of Sr is projected on for the shares, and not for the counts.", "The d shell of Sr is wide enough to take in part of the neighbours' states, so its weight in the filled states can be too high.", "The remaining notes are on the crystal's structure and ground state.", "In a wide-gap oxide of Ti, V, Nb, Ta, Mo or W, the gap in r²SCAN is typically 0 to 15% below the measured edge of absorption, by our tests."], "values": {"filled_shells": {"Nb 4d": {"electrons_per_atom": 2.6, "centre_eV": -3.44, "lower_mark_eV": -4.6, "upper_mark_eV": -2.0}, "O 2p": {"electrons_per_atom": 5.0, "centre_eV": -2.0, "lower_mark_eV": -4.1, "upper_mark_eV": -0.5}}, "shares_within_0.3_eV_of_the_valence_band_top_percent": {"O 2p": 97, "Sr 4d": 1, "the rest": 1}, "shares_within_0.3_eV_of_the_conduction_band_bottom_percent": {"Nb 4d": 79, "O 2p": 17, "Sr 4d": 2, "the rest": 2}, "shares_of_the_highest_filled_state_percent": {"O 2p": 98, "Sr 4d": 1, "the rest": 1}, "shares_of_the_lowest_empty_state_percent": {"Nb 4d": 81, "O 2p": 15, "Sr 4d": 4, "the rest": 1}}, "structure": {"cell": {"a": 3.961, "b": 26.88, "c": 5.736}, "sites": [["Sr", "4a", 0, 0.0515, 0], ["Sr", "4a", 0, 0.2078, 0.4339], ["Nb", "4a", 0, 0.3383, 0.4677], ["Nb", "4a", 0, 0.4419, 0.9989], ["O", "4a", 0, 0.0486, 0.5265], ["O", "4a", 0, 0.1508, 0.0029], ["O", "4a", 0, 0.2855, 0.6798], ["O", "4a", 0, 0.3001, 0.2056], ["O", "4a", 0, 0.3895, 0.7947], ["O", "4a", 0, 0.4073, 0.3027], ["O", "4a", 0, 0.4924, 0.752]], "relaxed_in": "r²SCAN", "starting_structure": "a measured one from the Crystallography Open Database"}, "ground_state": {"method": "r²SCAN", "program": "our DFT code", "energy_above_hull_meV_per_atom": 0, "magnetic_order": "none"}, "run_times": {"this_property": ["Our DFT code, r²SCAN single point with density of states, 2 runs (22 atoms, 245 k-points, 1,960-point k-mesh for the density of states): 2.4 to 3.5 min each on 16 vCPUs.", "Of these, the runs added for the analysis of the shells used 38 vCPU-minutes.", "Of these, the runs added for the analysis of the band edges used 55 vCPU-minutes."]}}